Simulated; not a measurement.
{"formula": "C21H14N2O3", "space_group": "P2_1", "property": "effective masses", "method": {"name": "r²SCAN+rVV10 without spin–orbit coupling or phonons, as the bare bands' conductivity masses, averaged over each edge's carriers at 300 K", "program": "The DFT code and BoltzTraP2 26.3.1"}, "notes": ["A carrier's mass is the harmonic mean over directions.", "The distance to the next band is the least at one k-point, among the states within 0.1 eV of the edge.", "A density-of-states mass gives the effective density of states at 300 K, and can lie under the conductivity mass where a band isn't parabolic.", "Values are capped at 50 mₑ. A heavier mass is only rough, and the interpolation's noise can make it far too light.", "Coordinates of k are in the reciprocal axes of the conventional cell.", "The remaining notes are on the crystal's structure and ground state.", "In a crystal of molecules, the gap in r²SCAN+rVV10 was typically 35 to 45% narrower than by G₀W₀ in our tests."], "caution": "Some of these results are doubtful; see the notes after them.", "structure": {"cell": {"a": 8.784, "b": 5.861, "c": 15.215, "beta": 95.23}, "sites": [["C", "2a", 0.0027, -0.026, 0.3742], ["C", "2a", 0.017, 0.6236, 0.6967], ["C", "2a", 0.059, 0.3313, 0.3045], ["C", "2a", 0.0566, 0.3849, 0.8258], ["C", "2a", 0.1004, 0.0344, 0.4476], ["C", "2a", 0.1101, 0.1602, 0.963], ["C", "2a", 0.143, 0.3462, 0.9101], ["C", "2a", 0.1547, 0.392, 0.3786], ["C", "2a", 0.1764, 0.2431, 0.4498], ["C", "2a", 0.1952, 0.1264, 0.043], ["C", "2a", 0.2382, 0.6926, 0.8061], ["C", "2a", 0.2608, 0.5, 0.9383], ["C", "2a", 0.3065, 0.8579, 0.748], ["C", "2a", 0.3097, 0.2828, 0.0723], ["C", "2a", 0.3215, 0.8157, 0.6589], ["C", "2a", 0.3412, 0.4687, 0.0214], ["C", "2a", 0.3763, 0.0507, 0.7899], ["C", "2a", 0.3827, 0.9493, 0.3073], ["C", "2a", 0.4061, 0.9609, 0.6086], ["C", "2a", 0.457, 0.1926, 0.7396], ["C", "2a", 0.4717, 0.1494, 0.6509], ["H", "2a", 0.0197, 0.0431, 0.9395], ["H", "2a", 0.0442, 0.4454, 0.2483], ["H", "2a", 0.0566, 0.3114, 0.6286], ["H", "2a", 0.1162, 0.9185, 0.5032], ["H", "2a", 0.1759, -0.0225, 0.0827], ["H", "2a", 0.213, 0.5551, 0.3802], ["H", "2a", 0.2526, 0.2895, 0.5071], ["H", "2a", 0.2722, 0.6631, 0.6279], ["H", "2a", 0.2636, 0.8996, 0.2907], ["H", "2a", 0.3669, 0.0799, 0.8592], ["H", "2a", 0.3776, 0.2537, 0.1344], ["H", "2a", 0.3965, 0.1302, 0.3217], ["H", "2a", 0.42, 0.9249, 0.54], ["H", "2a", 0.4309, 0.5893, 0.0419], ["O", "2a", 0.0597, 0.7808, 0.201], ["O", "2a", 0.4455, 0.8193, 0.3832], ["O", "2a", 0.4702, 0.8905, 0.2357], ["N", "2a", 0.1128, 0.5611, 0.7747], ["N", "2a", 0.3054, 0.6713, 0.8851]], "relaxed_in": "r²SCAN+rVV10", "starting_structure": "a measured one from the Crystallography Open Database"}, "values": {"electron_mass_mₑ": 22, "electron_masses_by_direction_mₑ": {"along b": 15, "along a": 16, "normal to the ab plane": "over 50"}, "electron_density_of_states_mass_mₑ": 14, "effective_density_of_conduction_states_at_300_K_per_cm3": 1.2e+21, "conduction_bottom_at": "zone-boundary point k = (0.5, 0.5, 0)", "distance_to_the_next_conduction_band_eV": 0.0, "hole_mass_mₑ": 26, "hole_masses_by_direction_mₑ": {"along b": 9.9, "at 3° from a": "over 50", "at 3° from the normal to the ab plane": "over 50"}, "hole_density_of_states_mass_mₑ": 13, "effective_density_of_valence_states_at_300_K_per_cm3": 1.2e+21, "valence_top_at": "zone-boundary point k = (0.5, 0, −0.5)", "distance_to_the_next_valence_band_eV": 0.0}, "ground_state": {"method": "r²SCAN+rVV10", "program": "dft", "energy_above_hull_meV_per_atom": 241, "magnetic_order": "none"}, "notes_on_the_results": {"notes": ["Electrons, whose edge lies at the zone-boundary point k = (0.5, 0.5, 0): 14.9 mₑ along b, 15.9 along a and 240 normal to the ab plane, with a harmonic mean of 22.4. Their density-of-states mass, with all bands and valleys, is 13.5 mₑ. Two bands meet at the edge, to within 5 meV.", "Holes, whose edge lies at the zone-boundary point k = (0.5, 0, −0.5): 9.92 mₑ along b, 76 at 3° from a and 280 at 3° from the normal to the ab plane, with a harmonic mean of 25.5. Their density-of-states mass, with all bands and valleys, is 13.2 mₑ. At the edge's own wavevector, the next band lies 0.01 eV lower. Among the states within 0.1 eV of the edge, that vertical distance falls to zero.", "HSE06 puts the valence top at zone-boundary point k = (0, 0, 0.5), so the holes' masses may differ from these.", "The remaining notes are on the crystal's structure and ground state.", "Its volume ends 6% smaller than in the measured structure from which it began. The calculation leaves out thermal and zero-point expansion."], "on_the_method": {"known_error": "We have no test on crystals of molecules or on bands as narrow as its electrons' and holes', whose masses depend strongly on the functional, and whose real carriers often hop as small polarons."}}, "run_times": {"this_property": ["r²SCAN+rVV10 single point with band energies, 5 runs (80 atoms, 12 k-points): from 6 s (bands at 2 k-points) to 3.9 min (bands at 320 k-points) on 16 vCPUs, summing to 7.6 min.", "BoltzTraP2, band interpolation and Boltzmann transport (80 atoms, 8 bands, 56 irreducible k-points): 2 s on 4 vCPUs (Intel Xeon).", "Together these used 2.0 vCPU-hours."]}}